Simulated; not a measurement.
{"formula": "BaNdMn2O6", "space_group": "P4/mmm", "property": "magnetic ground state among collinear orders", "method": {"name": "r²SCAN+U (U = 1.7 eV on Mn)", "program": "our DFT code", "known_error": "On oxides and halides with a U in our tests, it told rightly whether a magnet has a net moment or is an antiferromagnet in 158 of 184, missed measured ordered moments by 0.3 μB on average, and gave an order to 10 of 11 that really have none. Its competing phases and elements may have used one too. Put on one zero, their energies agreed within 0.13 meV per atom in nine of ten, but about one magnetic run in fifty ended in another state."}, "notes": ["The moments are spins alone, and a site's is that within a sphere whose radius is about 0.4 of its atom's shortest bond.", "A label such as O2 counts that element's sites, in the structure's order.", "The polarisation is averaged over about 0.1 eV.", "Nd is calculated as trivalent, with its 4f electrons held in the core, so their moment and levels are left out. Its PAW file is pslibrary's, regenerated with an added f projector that was set by agreement with VASP."], "caution": "Some of these results are doubtful; see the notes after them.", "values": {"magnetic_order_without_4f_moments": "ferromagnetic", "kind_of_order_is_decided_in_this_method": true, "net_moment_without_4f_moments_μB_per_formula_unit": 7.0, "magnetisation_without_4f_moments_T": 0.69, "site_moments_without_4f_moments_μB": {"Mn": 3.11, "O2": -0.05, "O3": -0.03}, "spin_polarisation_at_fermi_level_percent_without_4f_moments": 100, "whole_band_gap_of_the_insulating_spin_eV": 2.95, "list_of_orders": [{"order": "parallel spins", "energy_meV_per_magnetic_atom": 0}, {"order": "spins opposed in none of the Mn–Mn pairs at 3.85 Å, 1/4 at 3.88 Å and none at 3.96 Å", "energy_meV_per_magnetic_atom": 36}, {"order": "spins opposed in none of the Mn–Mn pairs at 3.85 Å, none at 3.88 Å and all at 3.96 Å", "energy_meV_per_magnetic_atom": 40}, {"order": "spins opposed in all of the Mn–Mn pairs at 3.85 Å, none at 3.88 Å and none at 3.96 Å", "energy_meV_per_magnetic_atom": 51}, {"order": "spins opposed in all of the Mn–Mn pairs at 3.85 Å, all at 3.88 Å and all at 3.96 Å", "energy_meV_per_magnetic_atom": 389}]}, "structure": {"cell": {"a": 3.892, "c": 7.787}, "sites": [["Ba", "1a", 0, 0, 0], ["Nd", "1b", 0, 0, 0.5], ["Mn", "2h", 0.5, 0.5, 0.2536], ["O", "1c", 0.5, 0.5, 0], ["O", "1d", 0.5, 0.5, 0.5], ["O", "4i", 0, 0.5, 0.273]], "relaxed_in": "r²SCAN+U (U = 1.7 eV on Mn)", "starting_structure": "a calculated one from the Materials Project"}, "measured": ["The measured magnetic order of its Mn atoms is antiferromagnetic, in an A-type pattern, at 5 K, from the magnetisation, on a polycrystal (Miyauchi et al., arXiv:1105.2366, 2011).", "A real order can be non-collinear, or repeat over a longer distance than any of the few arrangements that are calculated."], "ground_state": {"method": "r²SCAN+U", "program": "our DFT code", "energy_above_hull_meV_per_atom": 12}, "notes_on_the_results": {"notes": ["By their coarse meshes of k-points, the list's energies can be several meV off.", "The pairs that O bridges at over 140° are Mn–O–Mn at 3.84 to 3.95 Å (171 to 180°).", "This is the lowest state found from 13 collinear starts. The list's distances and energies, per Mn, are from rougher runs with fewer k-points, on the structure relaxed from parallel spins. With the two compared states relaxed and with the full k-points, the best other state (spins opposed in all of the pairs at 3.85 Å, none at 3.88 Å and all at 3.96 Å) lies 35 meV per Mn higher. The list leaves out further states, from +54 up.", "The best other state, which lay at +61 meV per Mn in the rougher runs, has relaxed into a structure that differs from the ground state's by a strain of up to 2.0%. A start with parallel spins that is relaxed from there reaches no clearly lower form.", "The Mn ions lie on a symmetry axis and, by a rough count from the net moment, may have their d level partly filled, and no run started from a Jahn–Teller distortion that alternates from ion to ion. So r²SCAN+U could have missed a gap that needs such a distortion, or an order of the orbitals or charges.", "The electrons with a U may settle in several states, and this is the lowest that a search found in this cell.", "It is a half-metal, with its gap in the minority spin.", "The crystal comes out as a metal with its U, which suits insulators: a U favours moments, and an order of charges or orbitals that would open a gap can be missed."]}}